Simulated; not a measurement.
{"formula": "Sr2CuGaO3S", "space_group": "P4/nmm", "property": "surface energy and band edges", "of": {"face": "(1 0 0)", "termination": "Sr2CuGaO3S, with Sr2CuGaO3S at 1.93 Å beneath it as cut"}, "method": {"name": "r²SCAN on a slab, with HSE06 for the band edges that are marked so", "program": "dft", "known_error": "In our tests on ten faces, ionisation energies were on average 0.4 eV off in HSE06 and 0.8 in r²SCAN, and up to 1.1 and 1.7 too low (MgO), and seven faces' affinities 0.3 and 0.4 eV off on average, and up to 0.9 and 1.2; the surface energy is untested."}, "notes": ["The band edges are the crystal's own, and leave out the face's states in the gap.", "The cut breaks 13.2 Sr–O (2.53 to 2.76 Å), 6.6 Sr–S (3.11 Å), 3.3 Cu–S (2.39 Å) and 3.3 Ga–O (1.96 Å) bonds per nm², besides 3.3 Cu–Cu (2.73 Å) contacts, for the two new faces together.", "The slab is bare and stoichiometric. A learned potential (PET-OMat) chose its cut and starting positions, from which r²SCAN relaxed it, with its middle held. A reconstruction may have been missed.", "The remaining notes are on the crystal's structure and ground state.", "r²SCAN puts Cu's and Ag's filled d levels too high, so such a compound's gap is typically 0.8 to 1.5 eV too narrow, and can close."], "values": {"surface_energy_J_per_m2": 1.0, "ionisation_energy_eV": 3.44, "electron_affinity_eV": 2.24, "ionisation_energy_hse06_eV": 3.99, "electron_affinity_hse06_eV": 1.92, "gap_at_face_eV": 0.49, "filled_surface_states_above_valence_top_eV": 0.31, "empty_surface_states_below_conduction_bottom_eV": 0.4, "tensile_surface_stress_averaged_over_directions_N_per_m": 0.9, "outer_atoms_move_out_from_slab_middle_A": {"Sr": {"least": -0.21, "greatest": -0.09}, "Cu": -0.35, "Ga": -0.09, "O": {"least": -0.34, "greatest": 0.1}, "S": 0.15}}, "structure": {"origin_choice": 2, "cell": {"a": 3.858, "c": 15.749}, "sites": [["Sr", "2c", 0.25, 0.25, 0.1843], ["Sr", "2c", 0.25, 0.25, 0.4133], ["Cu", "2a", 0.75, 0.25, 0], ["Ga", "2c", 0.25, 0.25, 0.6884], ["O", "2c", 0.25, 0.25, 0.5693], ["O", "4f", 0.75, 0.25, 0.2884], ["S", "2c", 0.25, 0.25, 0.9099]], "relaxed_in": "r²SCAN", "starting_structure": "a calculated one from the Materials Project", "slab": {"atoms": 80, "thickness_A": 19.3, "surface_cell": {"a": 3.86, "b": 15.75, "gamma": 90.0}}}, "ground_state": {"method": "r²SCAN", "program": "dft", "energy_above_hull_meV_per_atom": 15, "magnetic_order": "none"}, "run_times": {"this_property": ["The learned potential PET-OMat, first guess at the structure, which DFT may not use (16 atoms): 9 s on 4 vCPUs (AMD EPYC).", "The learned potential PET-OMat, screening and relaxations of candidate slabs, 3 runs (at most 128 atoms): from 60 s (1 face) to 6.0 min (15 faces) on 16 vCPUs, summing to 8.6 min.", "r²SCAN relaxation in a fixed cell (16 atoms, 25 k-points, cell with vacuum, 4 steps): 19 s on 4 vCPUs (Intel Xeon).", "r²SCAN relaxation in a fixed cell, 5 runs (cell with vacuum): from 24 s (32 atoms, 25 k-points, 2 steps) to 1.9 min (80 atoms, 12 k-points, 7 steps) on 16 vCPUs (Intel Xeon), summing to 5.4 min.", "r²SCAN single point, 7 runs: from 15 s (16 atoms, 72 k-points) to 62 s (48 atoms, 5 k-points, cell with vacuum) on 4 vCPUs (Intel Xeon), summing to 3.7 min.", "r²SCAN single point, 5 runs (cell with vacuum): from 19 s (48 atoms, 10 k-points) to 83 s (80 atoms, 16 k-points) on 16 vCPUs (Intel Xeon), summing to 4.1 min.", "r²SCAN single point with band energies, 3 runs (cell with vacuum): from 46 s (32 atoms, 36 k-points, bands at 23 k-points) to 2.9 min (80 atoms, 16 k-points, bands at 21 k-points) on 16 vCPUs (Intel Xeon), summing to 6.2 min.", "r²SCAN single point with band energies, 2 runs (16 atoms, bands at 1 k-point): 12 s (36 k-points) and 16 s (98 k-points) on 4 vCPUs (Intel Xeon).", "HSE06 single point, 4 runs: from 18 s (16 atoms, 16 k-points, cell with vacuum) to 3.4 min (48 atoms, 10 k-points, cell with vacuum) on 16 vCPUs, summing to 6.8 min.", "Together these used 8.6 vCPU-hours.", "These runs were for 3 cuts of its faces together."]}}